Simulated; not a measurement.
{"film": "amorphous InGaZnO₄ of low density (4.75 g/cm³)", "defect": "one added H", "method": "Plane-wave PAW DFT in VASP 6.6.1, with the potentials In_d, Ga_d_GW, Zn, O and H, at 450 eV, in a periodic amorphous cell of about 72 metal atoms, made self-consistent at the one k-point (¼, ¼, ¼). Each run begins with a rough one in PBEsol, which in a charged cell gives a BRMIX warning, as it starts from neutral atoms. Every run is a single point at a structure that r²SCAN relaxed in our DFT code, in a cell that a learned potential had quenched. A defect's structure is a minimum from a search about one site. It needn't be the lowest there, nor its charge the stable one. The cell has one defect for about 100 O, and a uniform background cancels any charge. Its O are matched to the perfect film's by the least movement, which also names any vacant site, and a distance from the defect is from the nearest of that site and its H. r²SCAN and LAK are meta-GGAs, and HSE06 is a screened hybrid. A quadrupole coupling, as NMR sees it, is C_Q = eQV_zz/h, where V_zz is the largest principal value in size of the electric field gradient at the nucleus, with the atoms at rest and no spin. η is that tensor's asymmetry, from 0 to 1, and near 1 the sign of C_Q means little. Q is 2.85783 for ²H, −25.58 for ¹⁷O, 772 for ¹¹⁵In, 107 for ⁷¹Ga and 122 for ⁶⁷Zn, in mb (Pyykkö, Mol. Phys. 116, 1328, 2018), the last good to 8%. The cores are frozen, so their polarisation is left out. The atoms described are any H, any hydroxyl's O, the nearest metal to any H on metal and, where electrons are trapped, the nearby metal or pair of metals whose spheres gain most s electrons in r²SCAN. Beside an H, those must also match the metals that hold the electrons in our DFT code. If that leaves no O or no metal, the most changed one is added, which is that within 4 Å whose 1s level the defect moves most, up or down. In, Ga and Zn count as bonded to O within 2.65, 2.35 and 2.5 Å, and to H within 2.45, 2.2 and 2.25, and H to O within 1.3.", "film's_making": "The film is modelled by 8 cubic, periodic and stoichiometric cells of 168 atoms, with no surface and no hydrogen of their own. A learned potential cooled each from a melt, at 10 K/ps from 1,900 to 700 K, in a swollen box that it then released, which left it less dense, with wider voids. r²SCAN relaxed the cells to zero pressure, though a cube keeps a shear stress of about 1 GPa, and aged them: it put a vacancy (neutral, and +2) or a proton at each O, or a hydride beside each metal atom, relaxed, undid that and relaxed again, and kept any form that was over 0.04 eV lower with no O–O or metal–metal bond. A wider search can still find lower ones. A sputtered or ALD film isn't made so, and its structure may differ.", "known_errors": "Against PySCF's r²SCAN with all electrons in 11 small molecules, the gradients at In, Ga and Zn were on average 10 to 12% too small with the usual potentials, and 2 to 4% with semicore ones, which free the next s and p shells. With either they were about 4% too small at O, and 3% too large at H. In four cells of amorphous InGaZnO₄, semicore potentials raised In's by 10%, Ga's by 9% and Zn's by 4%. No value here is corrected for that. In five defects' cells with the usual potentials, a cutoff of 600 eV or four k-points moved an element's in r²SCAN by under 1% on average. No larger cell was tried, and no second code has repeated a film.", "lab_check": "Against seven measured couplings of Zn, Ga and O in crystalline oxides and hydroxides, r²SCAN's median miss was 20%, which misses our bar of 15%, LAK's 20% and HSE06's 18%. r²SCAN's were 20 to 26% too small at three Ga, 43% at the one Zn, and up to 17% too large at three O. With semicore potentials, which we tried afterwards, its median miss was 18%. We found none at In or H, or in a film.", "series": "Quadrupole couplings: added H atoms in amorphous InGaZnO₄ of low density (4.75 g/cm³)", "cell": {"name": "cell 6, site 164", "atoms_with_no_defect": "In24 Ga24 Zn24 O96", "side_Å": 13.84, "film's_density_g/cm³": 4.75}, "charge": "−1", "hydrogen_is": "H on metal", "atoms_within_4_Å_of_the_defect_or_described_below,_by_their_numbers_in_this_cell,_xyz_in_Å": "H 168: 0.00 0.00 0.00; Ga 45: 0.68 0.00 1.40; O 120: -1.63 -1.39 -1.38; O 129: 0.91 -2.02 1.42; In 18: -0.37 -2.59 -0.28; Zn 69: -2.71 -0.43 -0.08; O 130: 0.31 2.11 1.79; O 82: 1.60 0.78 -2.44; O 140: -2.42 -0.50 1.85; O 97: 2.44 0.27 1.88; O 107: -0.05 0.12 3.15; In 6: -1.68 1.39 2.62; O 106: -3.00 1.38 -0.88; O 145: 0.15 3.25 -1.44; Ga 31: 1.76 2.50 -1.84; O 103: 1.53 -3.24 -0.93; In 23: -0.41 3.67 0.55; In 16: 2.90 -2.41 0.38; Zn 60: 3.69 0.87 0.55; O 131: -1.90 -3.20 1.04; O 105: 2.95 2.53 -0.41; O 144: 3.81 -0.62 -0.63; Zn 57: 0.74 -0.36 -3.84", "about_this_form": ["This form came from a search for H on metal, which usually isn't the lowest at this charge: in r²SCAN a hydroxyl beside a metal–metal bond is often lower."], "nuclei": [{"nucleus": "²H of atom 168", "is": "an H on metal", "neighbours_(and_how_many_O_each_metal_has)": "Ga at 1.55 Å (4 O); nearest O at 2.55 and 2.63 Å", "C_Q_MHz": {"r²SCAN": 0.07, "LAK": 0.072, "HSE06": 0.07}, "η": {"r²SCAN": 0.1, "LAK": 0.1, "HSE06": 0.09}}, {"nucleus": "¹⁷O of atom 129", "is": "the most changed O within 4 Å", "neighbours_(and_how_many_O_each_metal_has)": "Ga at 1.87 Å (4 O), Ga at 2.03 Å (4 O), In at 2.21 Å (5 O), In at 2.28 Å (5 O)", "from_the_defect_Å": 2.63, "in_the_perfect_film": "Ga at 1.88 Å (4 O), Ga at 1.95 Å (4 O), In at 2.20 Å (5 O), In at 2.41 Å (5 O)", "moved_from_there_Å": 0.34, "in_the_perfect_film_in_r²SCAN": {"C_Q_MHz": -3.04, "η": 0.86}, "C_Q_MHz": {"r²SCAN": -2.7, "LAK": -2.61, "HSE06": -2.77}, "η": {"r²SCAN": 0.16, "LAK": 0.15, "HSE06": 0.17}}, {"nucleus": "⁷¹Ga of atom 45", "is": "the nearest metal to an H on metal", "neighbours": "O at 1.85, 1.90, 2.03 and 2.18 Å; H at 1.55 Å; nearest metal In at 2.87 Å", "from_the_defect_Å": 1.55, "in_the_perfect_film": "O at 1.80, 1.82, 1.88 and 1.91 Å; nearest metal In at 2.97 Å", "moved_from_there_Å": 0.23, "in_the_perfect_film_in_r²SCAN": {"C_Q_MHz": -24.9, "η": 0.67}, "C_Q_MHz": {"r²SCAN": -35.4, "LAK": -35.5, "HSE06": -36.5}, "η": {"r²SCAN": 0.23, "LAK": 0.24, "HSE06": 0.24}}], "other_atoms_within_4_Å": {"columns": "the atom (and its neighbours), its distance from the defect in Å, C_Q in MHz in the perfect film in r²SCAN, the same here in r²SCAN, LAK and HSE06, and η here in r²SCAN", "rows": ["O 120 (In2Zn) 2.55 5.61 5.78 5.38 6.00 0.35", "In 18 (5 O) 2.63 -153 -211 -207 -223 0.74", "Zn 69 (4 O) 2.75 9.9 -11.3 -11.5 -11.8 0.25", "O 130 (In3Ga, was In2Ga) 2.78 -5.04 -2.27 -2.02 -2.45 0.42", "O 82 (InGaZn) 3.03 4.60 5.01 4.58 5.21 0.45", "O 140 (InGaZn) 3.09 5.13 5.57 5.30 5.71 0.94", "O 97 (InGaZn2, was InGaZn) 3.09 3.87 2.87 2.76 3.00 0.29", "O 107 (In2Ga2) 3.16 1.75 3.66 3.50 3.75 0.91", "In 6 (5 O) 3.41 254 281 276 295 0.17", "O 106 (InGaZn) 3.42 4.52 4.50 4.13 4.71 0.38", "O 145 (InGaZn) 3.56 6.36 6.18 5.64 6.41 0.36", "Ga 31 (4 O) 3.57 -12.9 -13.0 -13.0 -13.6 0.92", "O 103 (In3) 3.70 5.31 5.09 4.65 5.37 0.42", "In 23 (5 O) 3.73 318 -161 -158 -171 0.64", "In 16 (5 O) 3.79 -257 320 315 338 0.71", "Zn 60 (4 O) 3.83 22.9 23.7 24.3 24.1 0.40", "O 131 (In2Ga, was In2GaZn) 3.87 3.02 4.46 4.09 4.72 0.39", "O 105 (Ga2Zn) 3.91 -4.98 -4.97 -4.58 -5.21 0.89", "O 144 (In3Zn) 3.91 1.86 1.47 1.45 1.48 0.52", "Zn 57 (4 O) 3.93 -25.4 -25.5 -25.7 -26.8 0.95"]}, "run_times": ["r²SCAN ground state, with core levels and field gradients, in VASP, 2 runs (168 to 169 atoms): 659 to 1,453 s each on 16 vCPUs (Intel Xeon).", "LAK ground state, with core levels and field gradients, in VASP (169 atoms): 1,080 s on 16 vCPUs (AMD EPYC).", "HSE06 ground state, with core levels and field gradients, in VASP (169 atoms): 2,904 s on 16 vCPUs (Intel Xeon)."]}